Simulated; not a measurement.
{"material": "ZrRu on SiGe(110)", "family": "metallic compounds on silicon and germanium", "design": {"semiconductor": "SiGe", "face": "(110)", "contact": "ZrRu"}, "name": "ZrRu on SiGe(110)", "semiconductor": "SiGe", "semiconductor_face": "(110)", "contact": "ZrRu", "contact_structure": "relaxed from COD 1539013", "contact_space_group": "Pm-3m", "spin": "none, so any magnetic order is left out", "terminating_element": null, "segregated_element": null, "method": "Periodic cells of alternating semiconductor and contact, each with two interfaces and its own orientation of the contact, which takes the strain. The learned potential PET-MAD chose each cell's endings and arrangement. Our DFT code then relaxed all but the semiconductor's middle in r²SCAN (PAW, 480 eV). A barrier joins r²SCAN's Fermi level to the bulk's HSE06 band edges through the electrostatic potential in that middle, with spin–orbit coupling in the valence edge. It and the interface energy are means of the cell's two interfaces. The interface energy is against the bulk semiconductor and the strained contact, whose strain energy is the learned potential's, at the chemical potentials given, which are in the middle of any range that is left free, and against the pure element for any added atoms. That with no reservoir has each cell at the potentials that favour it least, of those that the two crystals allow. A relaxation has settled once its forces are under 0.12 eV/Å and the next step promises under 0.03 eV, or once they are under 0.35 eV/Å and two steps have gained under 0.03 eV.", "check_against_measurements": {"summary": "This method failed its comparison with measurements on such contacts. Against published barriers of 12 compound contacts on Si and Ge, half of them sputtered nitrides and most with one reading, it was 0.30 eV off (root mean square). The difference between two contacts was 0.36 eV off, which is worse than the 0.26 eV of predicting none, and had the right sign in only 7 of 18 pairs that differ by 0.2 eV or more. Three of the nitrides, including the worst miss, had an amorphous layer at the interface, which the calculation lacks, but it fails without them too. SiGe and interface energies are unchecked. So these values are this method's, and aren't known to be a real contact's.", "properties": {}}, "notes": ["every interface is clean and at 0 K; the search lets the outer 3 to 4 Å of each crystal mix, which for a reactive metal can take up most or all of the contact, as that may be only 11 Å thick", "the search is short and can miss the lowest arrangement, and the barriers have no image lowering or band bending", "the k-mesh is shifted to leave out the zone's centre, so states at a band's very edge aren't sampled; a negative barrier means that the Fermi level lies in the band, and its size is rough", "VASP supplied the band edges' small steps from the k-mesh to the true extrema, and the spin–orbit shift", "SiGe is an ordered crystal, which stands for the alloy with equal parts"], "caution": "Some of these results are doubtful; see the notes after them.", "electron_barrier_eV": 0.52, "hole_barrier_eV": 0.51, "hse06_band_gap_eV": 1.03, "interface_energy_J_per_m2": 0.75, "interface_energy_with_no_reservoir_J_per_m2": 0.94, "values_are": "means over the cells", "cells_without_a_result": 0, "barrier_standard_error_eV": 0.07, "barrier_standard_error_is": "from the 0.14 eV by which such a contact's cells usually scatter", "chemical_potentials_against_the_elements_eV": {"Si": 0.01, "Ge": 0.01, "Zr": -0.73, "Ru": -0.73}, "cells": [{"contact_face": "(110)", "contact_strains_percent": [-1.8, -1.8], "area_angstrom2": 43.5, "formula": "Ge27Ru15Si28Zr19", "electron_barrier_eV": 0.57, "hole_barrier_eV": 0.47, "interface_energy_J_per_m2": 0.71, "rough_electron_barriers_at_the_semiconductors_upper_and_lower_faces_from_the_field_in_its_middle_eV": [0.51, 0.62], "k_mesh": [6, 4, 1], "largest_force_eV_per_angstrom": 0.074, "relaxation_settled": true, "thickest_mixed_layer_angstrom": 1.0, "contact_atoms": 34, "contact_atoms_over_3.6_angstrom_from_the_semiconductors": 18, "structure_from_the_learned_potential": {"lattice_angstrom": [[0.0, 5.545, 0.0], [-7.841, 0.0, 0.0], [-0.058, -2.503, 40.203]], "species": ["Zr", "Zr", "Ru", "Zr", "Ru", "Ru", "Si", "Ge", "Si", "Zr", "Zr", "Zr", "Si", "Ge", "Si", "Ge", "Ge", "Si", "Si", "Ge", "Ge", "Ge", "Ge", "Si", "Si", "Si", "Si", "Ge", "Ge", "Si", "Si", "Ge", "Ge", "Si", "Si", "Ge", "Ge", "Si", "Si", "Ge", "Ge", "Si", "Si", "Ge", "Ge", "Si", "Si", "Ge", "Ge", "Si", "Si", "Ge", "Ge", "Si", "Ge", "Ge", "Si", "Ge", "Si", "Ge", "Si", "Zr", "Ge", "Si", "Si", "Zr", "Zr", "Zr", "Ru", "Ru", "Ru", "Ru", "Ru", "Ru", "Zr", "Zr", "Zr", "Zr", "Zr", "Zr", "Ru", "Ru", "Ru", "Zr", "Zr", "Zr", "Ru", "Ru", "Ru"], "cartesian_positions_angstrom": [[-2.03, 4.941, -17.028], [-4.548, 3.08, -16.971], [-1.972, 2.126, -17.024], [-7.254, 1.133, -16.89], [-4.609, 0.273, -16.974], [-7.242, 3.923, -16.943], [-5.39, 1.542, -15.013], [-2.561, 3.336, -14.806], [-0.4, 4.842, -14.814], [-5.604, 4.359, -14.205], [-2.903, 0.626, -14.157], [-0.045, 2.044, -13.894], [-5.269, 1.126, -12.768], [-0.294, 4.411, -12.162], [-2.084, 2.452, -11.985], [-3.657, 4.326, -11.934], [-5.934, 3.081, -11.573], [-0.031, 5.518, -9.928], [-3.872, 5.549, -9.85], [-1.942, 1.418, -9.81], [-5.877, 1.356, -9.738], [0.009, 4.17, -7.9], [-3.918, 4.162, -7.871], [-1.95, 2.784, -7.856], [-5.882, 2.769, -7.805], [-3.912, -0.006, -5.895], [-0.004, -0.007, -5.906], [-5.879, 1.373, -5.863], [-1.954, 1.394, -5.892], [-1.96, 2.772, -3.921], [-5.881, 2.772, -3.921], [-3.921, 4.158, -3.921], [0.0, 4.158, -3.921], [0.0, 0.0, -1.96], [-3.921, 0.0, -1.96], [-1.96, 1.386, -1.96], [-5.881, 1.386, -1.96], [-5.881, 2.772, 0.0], [-1.96, 2.772, 0.0], [0.0, 4.158, 0.0], [-3.921, 4.158, 0.0], [-3.921, 0.0, 1.96], [0.0, 0.0, 1.96], [-5.881, 1.386, 1.96], [-1.96, 1.386, 1.96], [-1.96, 2.772, 3.921], [-5.881, 2.772, 3.921], [-3.921, 4.158, 3.921], [0.0, 4.158, 3.921], [0.002, -0.018, 5.914], [-3.931, 0.008, 5.883], [-1.958, 1.375, 5.867], [-5.886, 1.386, 5.89], [-2.005, 2.804, 7.791], [-3.943, 4.185, 7.851], [-7.82, 4.088, 7.876], [-5.841, 2.736, 7.88], [-2.054, 1.388, 9.703], [-0.018, 0.096, 9.751], [-5.824, 1.378, 9.874], [-3.901, 5.448, 9.902], [-0.705, 3.288, 11.165], [-3.303, 4.137, 11.836], [-6.028, 2.566, 11.995], [-0.709, 0.512, 12.055], [-4.658, 0.527, 13.665], [-2.091, 2.359, 13.751], [-7.238, 4.258, 13.807], [-4.659, 3.301, 13.838], [-2.033, 5.146, 13.846], [-7.271, 1.485, 13.851], [-3.36, 1.45, 16.105], [-5.952, 5.17, 16.119], [-0.74, 3.306, 16.136], [-3.351, 4.238, 16.172], [-5.956, 2.375, 16.179], [-0.742, 0.541, 16.205], [-4.663, 0.546, 18.515], [-2.042, 2.388, 18.528], [-7.267, 4.23, 18.535], [-4.663, 3.314, 18.51], [-2.047, 5.161, 18.52], [-7.272, 1.459, 18.53], [-3.365, 4.256, 20.853], [-0.72, 0.527, 20.901], [-5.98, 2.386, 20.904], [-3.358, 1.475, 20.879], [-0.736, 3.305, 20.889], [-5.966, 5.148, 20.915]]}, "structure_relaxed_in_r2scan": {"lattice_angstrom": [[0.0, 5.545, 0.0], [-7.841, 0.0, 0.0], [0.039, -2.576, 40.269]], "species": ["Zr", "Zr", "Ru", "Zr", "Ru", "Ru", "Si", "Ge", "Si", "Zr", "Zr", "Zr", "Si", "Ge", "Si", "Ge", "Ge", "Si", "Si", "Ge", "Ge", "Ge", "Ge", "Si", "Si", "Si", "Si", "Ge", "Ge", "Si", "Si", "Ge", "Ge", "Si", "Si", "Ge", "Ge", "Si", "Si", "Ge", "Ge", "Si", "Si", "Ge", "Ge", "Si", "Si", "Ge", "Ge", "Si", "Si", "Ge", "Ge", "Si", "Ge", "Ge", "Si", "Ge", "Si", "Ge", "Si", "Zr", "Ge", "Si", "Si", "Zr", "Zr", "Zr", "Ru", "Ru", "Ru", "Ru", "Ru", "Ru", "Zr", "Zr", "Zr", "Zr", "Zr", "Zr", "Ru", "Ru", "Ru", "Zr", "Zr", "Zr", "Ru", "Ru", "Ru"], "cartesian_positions_angstrom": [[-2.096, 4.994, -17.011], [-4.651, 3.146, -16.974], [-2.037, 2.173, -17.021], [-7.321, 1.188, -16.915], [-4.676, 0.318, -16.965], [-7.341, 3.97, -16.946], [-5.419, 1.572, -14.968], [-2.619, 3.404, -14.803], [-0.426, 4.91, -14.752], [-5.59, 4.362, -14.187], [-2.941, 0.686, -14.141], [-0.094, 2.125, -13.941], [-5.323, 1.062, -12.739], [-0.233, 4.299, -12.095], [-2.146, 2.362, -11.965], [-3.572, 4.346, -11.92], [-5.859, 3.074, -11.566], [-0.017, 5.515, -9.92], [-3.841, 5.51, -9.81], [-1.935, 1.4, -9.783], [-5.844, 1.33, -9.744], [0.033, 4.152, -7.9], [-3.902, 4.13, -7.849], [-1.924, 2.772, -7.838], [-5.867, 2.746, -7.808], [-3.901, -0.011, -5.892], [0.017, -0.011, -5.907], [-5.866, 1.369, -5.859], [-1.938, 1.383, -5.884], [-1.96, 2.772, -3.921], [-5.881, 2.772, -3.921], [-3.921, 4.158, -3.921], [0.0, 4.158, -3.921], [0.0, 0.0, -1.96], [-3.921, 0.0, -1.96], [-1.96, 1.386, -1.96], [-5.881, 1.386, -1.96], [-5.881, 2.772, 0.0], [-1.96, 2.772, 0.0], [0.0, 4.158, 0.0], [-3.921, 4.158, 0.0], [-3.921, 0.0, 1.96], [0.0, 0.0, 1.96], [-5.881, 1.386, 1.96], [-1.96, 1.386, 1.96], [-1.96, 2.772, 3.921], [-5.881, 2.772, 3.921], [-3.921, 4.158, 3.921], [0.0, 4.158, 3.921], [0.01, -0.005, 5.888], [-3.938, 0.012, 5.878], [-1.963, 1.371, 5.844], [-5.881, 1.399, 5.892], [-2.016, 2.798, 7.752], [-3.94, 4.201, 7.853], [-7.827, 4.108, 7.843], [-5.845, 2.754, 7.881], [-2.018, 1.443, 9.69], [-0.024, 0.087, 9.74], [-5.831, 1.386, 9.881], [-3.864, 5.487, 9.905], [-0.722, 3.278, 11.261], [-3.288, 4.146, 11.867], [-6.048, 2.499, 12.044], [-0.702, 0.515, 12.053], [-4.663, 0.513, 13.723], [-2.085, 2.339, 13.772], [-7.259, 4.238, 13.836], [-4.667, 3.294, 13.845], [-2.045, 5.15, 13.876], [-7.278, 1.446, 13.896], [-3.362, 1.451, 16.154], [-5.961, 5.147, 16.162], [-0.74, 3.297, 16.187], [-3.353, 4.226, 16.216], [-5.963, 2.366, 16.229], [-0.748, 0.532, 16.238], [-4.659, 0.531, 18.568], [-2.045, 2.378, 18.572], [-7.269, 4.226, 18.571], [-4.662, 3.305, 18.565], [-2.048, 5.153, 18.57], [-7.272, 1.454, 18.576], [-3.347, 4.244, 20.936], [-0.716, 0.52, 20.963], [-5.965, 2.374, 20.963], [-3.352, 1.465, 20.929], [-0.729, 3.301, 20.94], [-5.956, 5.143, 20.966]]}}, {"contact_face": "(100)", "contact_strains_percent": [4.2, -1.8], "area_angstrom2": 65.2, "formula": "Ge37Ru24Si39Zr25", "electron_barrier_eV": 0.48, "hole_barrier_eV": 0.55, "interface_energy_J_per_m2": 0.78, "k_mesh": [4, 4, 1], "largest_force_eV_per_angstrom": 0.11, "relaxation_settled": true, "thickest_mixed_layer_angstrom": 1.0, "contact_atoms": 49, "contact_atoms_over_3.6_angstrom_from_the_semiconductors": 26, "structure_from_the_learned_potential": {"lattice_angstrom": [[3.921, 5.545, 0.0], [-7.841, 5.545, 0.0], [2.697, 1.251, 37.59]], "species": ["Ru", "Ru", "Ru", "Ru", "Ru", "Ru", "Zr", "Zr", "Zr", "Zr", "Zr", "Zr", "Ru", "Ru", "Ru", "Ru", "Ru", "Ru", "Si", "Si", "Si", "Ge", "Zr", "Zr", "Ge", "Ge", "Si", "Ge", "Si", "Ge", "Ge", "Si", "Si", "Ge", "Ge", "Si", "Si", "Ge", "Si", "Si", "Si", "Ge", "Ge", "Ge", "Si", "Si", "Si", "Ge", "Ge", "Ge", "Si", "Si", "Si", "Ge", "Ge", "Ge", "Si", "Si", "Si", "Ge", "Ge", "Ge", "Si", "Si", "Si", "Ge", "Ge", "Ge", "Si", "Si", "Si", "Ge", "Ge", "Ge", "Si", "Si", "Si", "Ge", "Ge", "Ge", "Si", "Ge", "Si", "Ge", "Si", "Ge", "Ge", "Ge", "Ge", "Si", "Si", "Si", "Ge", "Si", "Si", "Zr", "Zr", "Zr", "Zr", "Zr", "Si", "Ru", "Ru", "Ru", "Ru", "Ru", "Ru", "Zr", "Zr", "Zr", "Zr", "Zr", "Zr", "Ru", "Ru", "Ru", "Ru", "Ru", "Ru", "Zr", "Zr", "Zr", "Zr", "Zr", "Zr"], "cartesian_positions_angstrom": [[2.422, 5.698, -17.06], [-4.749, 6.621, -17.061], [-2.14, 4.773, -17.035], [-0.184, 7.551, -17.04], [0.466, 2.933, -17.037], [-2.779, 9.404, -17.017], [-5.076, 8.95, -15.559], [0.11, 5.269, -15.461], [-2.467, 7.108, -15.435], [-7.056, 6.172, -15.418], [-1.784, 2.427, -15.434], [-4.408, 4.308, -15.426], [-4.812, 6.564, -13.88], [2.323, 5.653, -13.796], [-2.146, 4.591, -13.753], [-0.094, 7.652, -13.711], [-2.734, 9.556, -13.679], [0.536, 3.124, -13.642], [-4.919, 8.782, -12.903], [-0.024, 5.391, -12.653], [-1.767, 2.326, -12.595], [-4.352, 4.435, -12.382], [-2.476, 6.932, -12.276], [-7.157, 6.362, -12.176], [-3.396, 9.231, -11.079], [1.331, 3.474, -11.104], [0.151, 5.535, -10.122], [-1.857, 1.489, -10.102], [-3.973, 5.463, -10.003], [-1.946, 6.941, -9.698], [-5.886, 6.897, -9.657], [-3.931, 11.054, -9.58], [-1.908, 2.78, -8.017], [0.009, 4.245, -7.965], [-3.905, 4.13, -7.962], [1.913, 2.78, -7.759], [-1.955, 8.294, -7.764], [-3.94, 9.643, -7.673], [-3.908, 5.504, -5.939], [-7.864, 5.58, -5.824], [0.014, 5.54, -5.925], [-1.95, 6.9, -5.841], [-5.872, 6.902, -5.846], [1.955, 6.982, -5.954], [-1.96, 8.317, -3.921], [-5.881, 8.317, -3.921], [-1.96, 2.772, -3.921], [-3.921, 4.158, -3.921], [-3.921, 9.703, -3.921], [0.0, 4.158, -3.921], [-3.921, 5.545, -1.96], [0.0, 0.0, -1.96], [0.0, 5.545, -1.96], [-1.96, 6.931, -1.96], [-5.881, 6.931, -1.96], [1.96, 6.931, -1.96], [-1.96, 8.317, 0.0], [-5.881, 8.317, 0.0], [-1.96, 2.772, 0.0], [-3.921, 4.158, 0.0], [-3.921, 9.703, 0.0], [0.0, 4.158, 0.0], [-3.921, 5.545, 1.96], [-7.841, 5.545, 1.96], [0.0, 5.545, 1.96], [-1.96, 6.931, 1.96], [-5.881, 6.931, 1.96], [1.96, 6.931, 1.96], [-1.96, 8.317, 3.921], [1.96, 2.772, 3.921], [-1.96, 2.772, 3.921], [-3.921, 4.158, 3.921], [-3.921, 9.703, 3.921], [0.0, 4.158, 3.921], [-3.937, 5.545, 5.892], [-7.838, 5.54, 5.877], [0.003, 5.527, 5.912], [-1.956, 6.908, 5.869], [-5.886, 6.936, 5.893], [1.955, 6.93, 5.87], [-1.981, 2.835, 7.789], [-3.925, 9.65, 7.801], [-1.936, 8.295, 7.823], [-3.952, 4.206, 7.892], [1.939, 2.751, 7.888], [0.006, 4.175, 7.91], [1.847, 6.918, 9.655], [-7.706, 5.717, 9.663], [-1.922, 6.813, 9.712], [-3.988, 5.499, 9.944], [-5.748, 7.275, 9.981], [0.072, 5.294, 10.092], [-1.413, 3.246, 11.184], [-4.346, 9.47, 11.365], [-2.41, 8.277, 11.63], [-5.889, 5.386, 11.967], [1.04, 3.436, 12.209], [-2.001, 5.633, 12.266], [-3.805, 2.861, 12.396], [2.764, 6.348, 12.392], [-4.328, 7.39, 13.016], [-1.438, 3.224, 13.93], [0.544, 6.038, 13.949], [-4.648, 9.663, 14.003], [-2.103, 7.852, 14.073], [-6.598, 6.975, 14.095], [-3.996, 5.142, 14.11], [-6.299, 4.647, 15.593], [0.879, 3.719, 15.597], [-1.708, 5.555, 15.628], [-1.092, 0.936, 15.635], [-3.684, 2.78, 15.662], [-4.336, 7.42, 15.79], [-6.636, 6.944, 17.292], [-4.014, 5.098, 17.314], [-1.402, 3.246, 17.254], [-4.666, 9.727, 17.271], [-2.045, 7.879, 17.281], [0.551, 6.011, 17.266], [-6.301, 4.645, 18.855], [-3.687, 2.794, 18.915], [-1.08, 0.947, 18.883], [-4.341, 7.414, 18.957], [-1.721, 5.567, 18.9], [0.88, 3.713, 18.884]]}, "structure_relaxed_in_r2scan": {"lattice_angstrom": [[3.921, 5.545, 0.0], [-7.841, 5.545, 0.0], [2.671, 1.223, 37.433]], "species": ["Ru", "Ru", "Ru", "Ru", "Ru", "Ru", "Zr", "Zr", "Zr", "Zr", "Zr", "Zr", "Ru", "Ru", "Ru", "Ru", "Ru", "Ru", "Si", "Si", "Si", "Ge", "Zr", "Zr", "Ge", "Ge", "Si", "Ge", "Si", "Ge", "Ge", "Si", "Si", "Ge", "Ge", "Si", "Si", "Ge", "Si", "Si", "Si", "Ge", "Ge", "Ge", "Si", "Si", "Si", "Ge", "Ge", "Ge", "Si", "Si", "Si", "Ge", "Ge", "Ge", "Si", "Si", "Si", "Ge", "Ge", "Ge", "Si", "Si", "Si", "Ge", "Ge", "Ge", "Si", "Si", "Si", "Ge", "Ge", "Ge", "Si", "Si", "Si", "Ge", "Ge", "Ge", "Si", "Ge", "Si", "Ge", "Si", "Ge", "Ge", "Ge", "Ge", "Si", "Si", "Si", "Ge", "Si", "Si", "Zr", "Zr", "Zr", "Zr", "Zr", "Si", "Ru", "Ru", "Ru", "Ru", "Ru", "Ru", "Zr", "Zr", "Zr", "Zr", "Zr", "Zr", "Ru", "Ru", "Ru", "Ru", "Ru", "Ru", "Zr", "Zr", "Zr", "Zr", "Zr", "Zr"], "cartesian_positions_angstrom": [[2.41, 5.682, -17.023], [-4.755, 6.626, -17.023], [-2.139, 4.773, -17.004], [-0.165, 7.559, -17.01], [0.452, 2.925, -17.008], [-2.782, 9.392, -16.985], [-5.103, 8.946, -15.487], [0.09, 5.249, -15.392], [-2.433, 7.116, -15.424], [-7.047, 6.155, -15.393], [-1.77, 2.394, -15.374], [-4.381, 4.311, -15.381], [-4.777, 6.591, -13.873], [2.288, 5.628, -13.732], [-2.13, 4.439, -13.661], [-0.06, 7.679, -13.662], [-2.77, 9.485, -13.696], [0.588, 3.166, -13.53], [-4.898, 8.791, -12.75], [-0.069, 5.424, -12.616], [-1.75, 2.294, -12.523], [-4.4, 4.404, -12.348], [-2.544, 6.693, -12.264], [-7.22, 6.344, -12.171], [-3.111, 9.166, -11.088], [1.283, 3.485, -11.052], [0.146, 5.541, -10.118], [-1.869, 1.486, -10.095], [-4.018, 5.473, -10.005], [-1.92, 7.013, -9.707], [-5.924, 6.908, -9.668], [-3.936, 10.996, -9.627], [-1.907, 2.778, -7.991], [-0.007, 4.256, -7.949], [-3.893, 4.154, -7.946], [1.891, 2.771, -7.756], [-1.957, 8.328, -7.743], [-3.962, 9.64, -7.687], [-3.912, 5.52, -5.922], [-7.871, 5.574, -5.829], [0.012, 5.55, -5.91], [-1.952, 6.907, -5.839], [-5.885, 6.903, -5.842], [1.955, 6.986, -5.941], [-1.96, 8.317, -3.921], [-5.881, 8.317, -3.921], [-1.96, 2.772, -3.921], [-3.921, 4.158, -3.921], [-3.921, 9.703, -3.921], [0.0, 4.158, -3.921], [-3.921, 5.545, -1.96], [0.0, 0.0, -1.96], [0.0, 5.545, -1.96], [-1.96, 6.931, -1.96], [-5.881, 6.931, -1.96], [1.96, 6.931, -1.96], [-1.96, 8.317, 0.0], [-5.881, 8.317, 0.0], [-1.96, 2.772, 0.0], [-3.921, 4.158, 0.0], [-3.921, 9.703, 0.0], [0.0, 4.158, 0.0], [-3.921, 5.545, 1.96], [-7.841, 5.545, 1.96], [0.0, 5.545, 1.96], [-1.96, 6.931, 1.96], [-5.881, 6.931, 1.96], [1.96, 6.931, 1.96], [-1.96, 8.317, 3.921], [1.96, 2.772, 3.921], [-1.96, 2.772, 3.921], [-3.921, 4.158, 3.921], [-3.921, 9.703, 3.921], [0.0, 4.158, 3.921], [-3.925, 5.551, 5.891], [-7.827, 5.544, 5.867], [0.022, 5.539, 5.911], [-1.942, 6.916, 5.868], [-5.877, 6.939, 5.893], [1.972, 6.94, 5.864], [-1.95, 2.869, 7.762], [-3.923, 9.661, 7.799], [-1.922, 8.309, 7.815], [-3.932, 4.223, 7.895], [1.945, 2.752, 7.881], [0.039, 4.219, 7.94], [1.89, 6.935, 9.6], [-7.671, 5.741, 9.658], [-1.887, 6.817, 9.702], [-3.954, 5.476, 9.979], [-5.642, 7.335, 10.008], [0.142, 5.332, 10.164], [-1.452, 3.234, 11.135], [-4.404, 9.424, 11.242], [-2.449, 8.27, 11.587], [-5.932, 5.362, 11.908], [0.984, 3.407, 12.156], [-2.041, 5.596, 12.202], [-3.844, 2.86, 12.351], [2.676, 6.3, 12.296], [-4.361, 7.32, 12.955], [-1.496, 3.173, 13.895], [0.5, 6.024, 13.895], [-4.669, 9.606, 13.917], [-2.159, 7.81, 14.034], [-6.632, 6.965, 14.049], [-4.028, 5.101, 14.073], [-6.349, 4.612, 15.501], [0.848, 3.714, 15.492], [-1.743, 5.521, 15.541], [-1.118, 0.926, 15.543], [-3.718, 2.75, 15.587], [-4.378, 7.391, 15.706], [-6.677, 6.921, 17.211], [-4.048, 5.063, 17.228], [-1.424, 3.227, 17.179], [-4.7, 9.708, 17.188], [-2.074, 7.85, 17.21], [0.527, 5.987, 17.184], [-6.34, 4.608, 18.756], [-3.724, 2.766, 18.804], [-1.111, 0.916, 18.789], [-4.374, 7.376, 18.849], [-1.752, 5.538, 18.799], [0.852, 3.679, 18.782]]}}, {"contact_face": "(111)", "contact_strains_percent": [-1.8, -3.8], "area_angstrom2": 87.0, "formula": "Ge51Ru31Si52Zr33", "electron_barrier_eV": 0.41, "hole_barrier_eV": 0.63, "interface_energy_J_per_m2": 0.77, "rough_electron_barriers_at_the_semiconductors_upper_and_lower_faces_from_the_field_in_its_middle_eV": [0.35, 0.46], "depth_of_the_deepest_atom_whose_bonding_differs_from_the_bulks_angstrom": 3.9, "k_mesh": [4, 2, 1], "largest_force_eV_per_angstrom": 0.079, "relaxation_settled": true, "thickest_mixed_layer_angstrom": 2.0, "contact_atoms": 64, "contact_atoms_over_3.6_angstrom_from_the_semiconductors": 35, "structure_from_the_learned_potential": {"lattice_angstrom": [[-7.841, 0.0, 0.0], [-3.921, -11.089, 0.0], [3.008, -0.897, 37.409]], "species": ["Zr", "Zr", "Zr", "Zr", "Zr", "Ru", "Ru", "Ru", "Ru", "Ru", "Zr", "Zr", "Zr", "Zr", "Zr", "Ru", "Ru", "Ru", "Si", "Si", "Ge", "Si", "Ge", "Ge", "Ge", "Si", "Zr", "Zr", "Si", "Ge", "Ge", "Si", "Si", "Ge", "Si", "Ge", "Si", "Si", "Si", "Ge", "Ge", "Ge", "Ge", "Si", "Si", "Si", "Si", "Si", "Ge", "Ge", "Ge", "Ge", "Si", "Si", "Si", "Si", "Ge", "Ge", "Ge", "Ge", "Si", "Si", "Si", "Si", "Ge", "Ge", "Ge", "Ge", "Si", "Si", "Si", "Si", "Ge", "Ge", "Ge", "Ge", "Si", "Si", "Si", "Si", "Ge", "Ge", "Ge", "Ge", "Si", "Si", "Si", "Si", "Ge", "Ge", "Ge", "Ge", "Si", "Si", "Si", "Si", "Ge", "Ge", "Ge", "Ge", "Si", "Ge", "Ge", "Ge", "Si", "Ge", "Si", "Si", "Si", "Ge", "Si", "Ge", "Si", "Ge", "Zr", "Si", "Ge", "Ge", "Ge", "Ge", "Si", "Si", "Si", "Si", "Ru", "Ru", "Ru", "Zr", "Zr", "Zr", "Zr", "Zr", "Ru", "Ru", "Ru", "Ru", "Ru", "Zr", "Zr", "Zr", "Zr", "Zr", "Ru", "Ru", "Ru", "Ru", "Ru", "Zr", "Zr", "Zr", "Zr", "Zr", "Ru", "Ru", "Ru", "Ru", "Ru", "Zr", "Zr", "Zr", "Zr", "Zr", "Ru", "Ru", "Ru", "Ru", "Ru"], "cartesian_positions_angstrom": [[-0.137, 0.051, -16.288], [-4.019, -6.673, -16.167], [-4.032, -2.208, -16.199], [-7.987, -4.427, -16.104], [-7.983, -8.789, -16.057], [-1.468, -2.241, -15.308], [-5.4, -8.842, -15.292], [-9.192, -11.007, -15.259], [-5.379, -4.343, -15.241], [-9.244, -6.647, -15.148], [-2.442, 0.057, -14.108], [-6.776, -1.887, -14.151], [-10.891, -9.07, -13.999], [-6.284, -6.57, -13.986], [-2.899, -4.82, -13.915], [-4.01, -2.23, -13.572], [-7.916, -4.265, -13.427], [-7.98, -8.799, -13.332], [-1.689, -2.45, -12.946], [-5.562, -4.003, -12.806], [-4.929, -0.006, -12.658], [-5.801, -8.827, -12.297], [-8.512, -6.414, -12.28], [-7.661, -0.161, -12.198], [-3.988, -6.948, -12.065], [-9.75, -8.383, -11.647], [-3.822, -2.503, -11.035], [-7.822, -2.748, -11.031], [-7.839, -5.637, -9.999], [-5.799, -4.245, -9.846], [-5.911, -9.662, -9.93], [-3.888, -5.719, -9.934], [-7.874, -11.09, -9.929], [-1.971, -4.214, -9.756], [-3.929, -11.026, -9.789], [-9.78, -9.661, -9.622], [-5.837, -2.828, -7.87], [-1.985, -2.82, -7.817], [-5.9, -8.312, -7.924], [-3.91, -1.375, -7.88], [-7.821, -6.877, -7.885], [-7.831, -1.463, -7.879], [-3.929, -6.937, -7.849], [-9.78, -8.255, -7.746], [-7.83, -5.538, -5.891], [-3.931, -5.548, -5.888], [-3.911, -0.003, -5.896], [-0.001, -0.012, -5.918], [-9.793, -9.713, -5.857], [-5.879, -9.688, -5.925], [-5.876, -4.156, -5.869], [-1.962, -4.178, -5.848], [-5.881, -2.772, -3.921], [-1.96, -2.772, -3.921], [-5.881, -8.317, -3.921], [-9.802, -8.317, -3.921], [-7.841, -6.931, -3.921], [-3.921, -6.931, -3.921], [-3.921, -1.386, -3.921], [-7.841, -1.386, -3.921], [-3.921, 0.0, -1.96], [0.0, 0.0, -1.96], [-3.921, -5.545, -1.96], [-7.841, -5.545, -1.96], [-5.881, -4.158, -1.96], [-1.96, -4.158, -1.96], [-5.881, -9.703, -1.96], [-9.802, -9.703, -1.96], [-5.881, -8.317, 0.0], [-9.802, -8.317, 0.0], [-1.96, -2.772, 0.0], [-5.881, -2.772, 0.0], [-3.921, -1.386, 0.0], [-7.841, -1.386, 0.0], [-3.921, -6.931, 0.0], [-7.841, -6.931, 0.0], [-3.921, -5.545, 1.96], [-7.841, -5.545, 1.96], [0.0, 0.0, 1.96], [-3.921, 0.0, 1.96], [-5.881, -9.703, 1.96], [-9.802, -9.703, 1.96], [-1.96, -4.158, 1.96], [-5.881, -4.158, 1.96], [-1.96, -2.772, 3.921], [-5.881, -2.772, 3.921], [-9.802, -8.317, 3.921], [-5.881, -8.317, 3.921], [-3.921, -6.931, 3.921], [-7.841, -6.931, 3.921], [-7.841, -1.386, 3.921], [-3.921, -1.386, 3.921], [-0.018, -0.038, 5.893], [-3.9, 0.017, 5.843], [-7.814, -5.535, 5.891], [-3.971, -5.55, 5.938], [-1.97, -4.212, 5.886], [-5.888, -4.13, 5.918], [-9.828, -9.735, 5.815], [-5.856, -9.691, 5.916], [-9.892, -8.171, 7.606], [-3.917, -1.509, 7.68], [-7.77, -1.456, 7.851], [-7.825, -6.964, 7.806], [-5.865, -8.308, 7.91], [-3.988, -6.81, 8.005], [-1.9, -2.9, 7.911], [-5.851, -2.878, 7.984], [-7.999, -10.975, 9.429], [-9.871, -9.528, 9.483], [-11.752, -10.975, 9.726], [-5.927, -9.596, 9.945], [-8.07, -6.156, 10.068], [-1.829, -4.362, 10.129], [-2.107, -1.503, 10.242], [-3.917, -5.668, 10.276], [-5.484, -3.796, 10.341], [-9.241, -7.914, 11.245], [-4.702, -0.911, 11.491], [-7.863, -0.867, 11.932], [-7.249, -4.912, 11.886], [-3.983, -7.592, 11.98], [-3.523, -3.241, 12.001], [-7.608, -9.77, 12.185], [-5.191, -9.67, 12.502], [-8.949, -3.166, 12.47], [-4.878, -5.334, 12.635], [-6.108, -2.761, 13.132], [-2.193, -5.62, 13.166], [-6.568, -7.428, 13.239], [-10.176, -9.715, 13.283], [-2.579, -0.928, 13.414], [-7.544, -5.229, 14.322], [-3.777, -7.571, 14.394], [-7.696, -0.813, 14.398], [-3.602, -3.194, 14.409], [-7.622, -9.736, 14.55], [-8.858, -3.138, 15.294], [-4.978, -5.288, 15.299], [-5.049, -9.714, 15.354], [-8.929, -7.544, 15.405], [-5.024, -0.853, 15.421], [-2.346, -5.348, 16.276], [-6.27, -3.062, 16.282], [-2.392, -0.894, 16.343], [-10.258, -9.732, 16.303], [-6.323, -7.493, 16.318], [-7.597, -9.728, 17.383], [-3.716, -7.502, 17.315], [-7.577, -5.313, 17.304], [-3.638, -3.108, 17.307], [-7.63, -0.874, 17.301], [-8.908, -7.531, 18.296], [-4.978, -5.299, 18.291], [-8.888, -3.114, 18.281], [-4.987, -0.857, 18.275], [-4.994, -9.723, 18.306], [-2.321, -0.856, 19.297], [-10.259, -9.716, 19.277], [-6.264, -7.51, 19.342], [-2.366, -5.316, 19.291], [-6.273, -3.114, 19.244], [-7.585, -9.739, 20.282], [-3.646, -7.49, 20.286], [-7.603, -5.348, 20.278], [-3.67, -3.061, 20.248], [-7.569, -0.879, 20.244]]}, "structure_relaxed_in_r2scan": {"lattice_angstrom": [[-7.841, 0.0, 0.0], [-3.921, -11.089, 0.0], [2.998, -0.905, 37.426]], "species": ["Zr", "Zr", "Zr", "Zr", "Zr", "Ru", "Ru", "Ru", "Ru", "Ru", "Zr", "Zr", "Zr", "Zr", "Zr", "Ru", "Ru", "Ru", "Si", "Si", "Ge", "Si", "Ge", "Ge", "Ge", "Si", "Zr", "Zr", "Si", "Ge", "Ge", "Si", "Si", "Ge", "Si", "Ge", "Si", "Si", "Si", "Ge", "Ge", "Ge", "Ge", "Si", "Si", "Si", "Si", "Si", "Ge", "Ge", "Ge", "Ge", "Si", "Si", "Si", "Si", "Ge", "Ge", "Ge", "Ge", "Si", "Si", "Si", "Si", "Ge", "Ge", "Ge", "Ge", "Si", "Si", "Si", "Si", "Ge", "Ge", "Ge", "Ge", "Si", "Si", "Si", "Si", "Ge", "Ge", "Ge", "Ge", "Si", "Si", "Si", "Si", "Ge", "Ge", "Ge", "Ge", "Si", "Si", "Si", "Si", "Ge", "Ge", "Ge", "Ge", "Si", "Ge", "Ge", "Ge", "Si", "Ge", "Si", "Si", "Si", "Ge", "Si", "Ge", "Si", "Ge", "Zr", "Si", "Ge", "Ge", "Ge", "Ge", "Si", "Si", "Si", "Si", "Ru", "Ru", "Ru", "Zr", "Zr", "Zr", "Zr", "Zr", "Ru", "Ru", "Ru", "Ru", "Ru", "Zr", "Zr", "Zr", "Zr", "Zr", "Ru", "Ru", "Ru", "Ru", "Ru", "Zr", "Zr", "Zr", "Zr", "Zr", "Ru", "Ru", "Ru", "Ru", "Ru", "Zr", "Zr", "Zr", "Zr", "Zr", "Ru", "Ru", "Ru", "Ru", "Ru"], "cartesian_positions_angstrom": [[-0.151, 0.028, -16.277], [-4.028, -6.673, -16.211], [-4.04, -2.191, -16.244], [-7.99, -4.448, -16.14], [-8.009, -8.813, -16.103], [-1.486, -2.248, -15.345], [-5.402, -8.848, -15.386], [-9.237, -11.021, -15.302], [-5.377, -4.35, -15.321], [-9.279, -6.661, -15.21], [-2.44, 0.079, -14.082], [-6.776, -1.909, -14.17], [-10.954, -9.041, -14.023], [-6.275, -6.594, -14.019], [-2.889, -4.841, -13.97], [-4.02, -2.244, -13.588], [-7.932, -4.295, -13.453], [-8.002, -8.797, -13.376], [-1.682, -2.476, -12.97], [-5.558, -4.033, -12.872], [-4.977, -0.023, -12.744], [-5.865, -8.787, -12.219], [-8.435, -6.423, -12.215], [-7.745, -0.146, -12.248], [-4.021, -6.926, -12.106], [-9.741, -8.353, -11.687], [-3.776, -2.468, -11.067], [-7.834, -2.739, -11.007], [-7.822, -5.664, -9.936], [-5.783, -4.232, -9.876], [-5.913, -9.627, -9.882], [-3.904, -5.739, -9.929], [-7.853, -11.079, -9.911], [-1.965, -4.259, -9.763], [-3.93, -10.993, -9.811], [-9.768, -9.647, -9.664], [-5.85, -2.834, -7.879], [-1.994, -2.83, -7.835], [-5.889, -8.301, -7.876], [-3.927, -1.372, -7.883], [-7.813, -6.882, -7.837], [-7.841, -1.45, -7.908], [-3.92, -6.934, -7.831], [-9.774, -8.261, -7.762], [-7.832, -5.528, -5.871], [-3.93, -5.54, -5.881], [-3.912, -0.009, -5.89], [0.003, -0.016, -5.921], [-9.792, -9.71, -5.867], [-5.878, -9.699, -5.912], [-5.881, -4.152, -5.868], [-1.962, -4.168, -5.85], [-5.881, -2.772, -3.921], [-1.96, -2.772, -3.921], [-5.881, -8.317, -3.921], [-9.802, -8.317, -3.921], [-7.841, -6.931, -3.921], [-3.921, -6.931, -3.921], [-3.921, -1.386, -3.921], [-7.841, -1.386, -3.921], [-3.921, 0.0, -1.96], [0.0, 0.0, -1.96], [-3.921, -5.545, -1.96], [-7.841, -5.545, -1.96], [-5.881, -4.158, -1.96], [-1.96, -4.158, -1.96], [-5.881, -9.703, -1.96], [-9.802, -9.703, -1.96], [-5.881, -8.317, 0.0], [-9.802, -8.317, 0.0], [-1.96, -2.772, 0.0], [-5.881, -2.772, 0.0], [-3.921, -1.386, 0.0], [-7.841, -1.386, 0.0], [-3.921, -6.931, 0.0], [-7.841, -6.931, 0.0], [-3.921, -5.545, 1.96], [-7.841, -5.545, 1.96], [0.0, 0.0, 1.96], [-3.921, 0.0, 1.96], [-5.881, -9.703, 1.96], [-9.802, -9.703, 1.96], [-1.96, -4.158, 1.96], [-5.881, -4.158, 1.96], [-1.96, -2.772, 3.921], [-5.881, -2.772, 3.921], [-9.802, -8.317, 3.921], [-5.881, -8.317, 3.921], [-3.921, -6.931, 3.921], [-7.841, -6.931, 3.921], [-7.841, -1.386, 3.921], [-3.921, -1.386, 3.921], [-0.003, -0.027, 5.88], [-3.882, 0.019, 5.844], [-7.809, -5.534, 5.887], [-3.966, -5.544, 5.927], [-1.968, -4.207, 5.889], [-5.881, -4.126, 5.901], [-9.81, -9.724, 5.831], [-5.845, -9.692, 5.907], [-9.878, -8.163, 7.625], [-3.906, -1.466, 7.708], [-7.76, -1.43, 7.834], [-7.801, -6.962, 7.807], [-5.852, -8.32, 7.896], [-3.987, -6.809, 7.99], [-1.893, -2.875, 7.895], [-5.844, -2.853, 7.946], [-7.99, -10.907, 9.445], [-9.892, -9.512, 9.515], [-11.759, -11.0, 9.722], [-5.895, -9.621, 9.936], [-8.047, -6.085, 10.036], [-1.864, -4.356, 10.092], [-2.155, -1.513, 10.277], [-3.929, -5.651, 10.256], [-5.508, -3.798, 10.299], [-9.225, -7.866, 11.258], [-4.661, -0.859, 11.539], [-7.929, -0.825, 11.971], [-7.207, -4.908, 11.899], [-3.997, -7.554, 11.979], [-3.514, -3.268, 12.054], [-7.616, -9.78, 12.202], [-5.253, -9.532, 12.417], [-8.941, -3.223, 12.444], [-4.837, -5.335, 12.659], [-6.127, -2.722, 13.061], [-2.181, -5.62, 13.166], [-6.577, -7.417, 13.247], [-10.18, -9.768, 13.257], [-2.527, -0.927, 13.463], [-7.567, -5.251, 14.368], [-3.727, -7.593, 14.419], [-7.691, -0.832, 14.476], [-3.616, -3.18, 14.472], [-7.635, -9.747, 14.578], [-8.866, -3.142, 15.328], [-4.992, -5.303, 15.328], [-5.012, -9.724, 15.374], [-8.944, -7.559, 15.403], [-5.028, -0.873, 15.4], [-2.364, -5.338, 16.312], [-6.283, -3.094, 16.323], [-2.387, -0.894, 16.363], [-10.245, -9.75, 16.336], [-6.316, -7.508, 16.331], [-7.608, -9.744, 17.379], [-3.712, -7.52, 17.317], [-7.593, -5.331, 17.319], [-3.661, -3.104, 17.315], [-7.622, -0.888, 17.318], [-8.913, -7.548, 18.292], [-4.98, -5.317, 18.289], [-8.904, -3.116, 18.276], [-4.997, -0.875, 18.287], [-4.999, -9.74, 18.295], [-2.35, -0.87, 19.282], [-10.255, -9.743, 19.268], [-6.275, -7.527, 19.324], [-2.378, -5.33, 19.275], [-6.284, -3.125, 19.244], [-7.597, -9.76, 20.25], [-3.672, -7.512, 20.243], [-7.608, -5.343, 20.234], [-3.684, -3.09, 20.223], [-7.608, -0.887, 20.218]]}}, {"contact_face": "(110)", "contact_strains_percent": [4.2, 4.2], "area_angstrom2": 65.2, "formula": "Ge42Ru25Si42Zr25", "electron_barrier_eV": 0.62, "hole_barrier_eV": 0.41, "interface_energy_J_per_m2": 0.73, "k_mesh": [4, 4, 1], "largest_force_eV_per_angstrom": 0.067, "relaxation_settled": true, "thickest_mixed_layer_angstrom": 2.6, "contact_atoms": 50, "contact_atoms_over_3.6_angstrom_from_the_semiconductors": 23, "structure_from_the_learned_potential": {"lattice_angstrom": [[3.921, 5.545, 0.0], [-7.841, 5.545, 0.0], [1.023, -2.436, 40.548]], "species": ["Zr", "Zr", "Zr", "Zr", "Ru", "Ru", "Ru", "Ru", "Ge", "Ru", "Ru", "Zr", "Ru", "Zr", "Zr", "Zr", "Ge", "Si", "Ge", "Si", "Zr", "Si", "Ru", "Si", "Ge", "Si", "Ge", "Ge", "Si", "Ge", "Ge", "Si", "Si", "Si", "Ge", "Si", "Si", "Si", "Ge", "Ge", "Ge", "Si", "Si", "Si", "Ge", "Ge", "Ge", "Si", "Si", "Si", "Ge", "Ge", "Ge", "Si", "Si", "Si", "Ge", "Ge", "Ge", "Si", "Si", "Si", "Ge", "Ge", "Ge", "Si", "Si", "Si", "Ge", "Ge", "Ge", "Si", "Si", "Si", "Ge", "Ge", "Ge", "Ge", "Ge", "Si", "Si", "Ge", "Si", "Si", "Si", "Ge", "Ge", "Si", "Ge", "Ge", "Si", "Si", "Ge", "Ge", "Si", "Ge", "Ru", "Ge", "Si", "Ru", "Ge", "Si", "Zr", "Zr", "Zr", "Zr", "Ru", "Ru", "Ru", "Si", "Ru", "Ru", "Ru", "Ru", "Zr", "Zr", "Zr", "Zr", "Zr", "Zr", "Zr", "Zr", "Ru", "Ru", "Ru", "Ru", "Zr", "Zr", "Zr", "Zr", "Ru", "Ru", "Ru", "Ru"], "cartesian_positions_angstrom": [[2.394, 5.156, -16.148], [0.524, 2.511, -16.049], [-1.532, 8.063, -16.025], [-3.486, 5.272, -15.987], [-0.518, 5.256, -16.007], [-2.461, 2.447, -15.985], [-4.426, 8.041, -15.974], [-6.429, 5.294, -15.913], [-0.612, 0.944, -14.051], [1.506, 3.9, -13.873], [-4.459, 3.79, -13.854], [-1.489, 3.86, -13.792], [-2.4, 6.814, -13.787], [0.399, 6.591, -13.728], [-5.348, 6.694, -13.616], [-3.423, 9.459, -13.509], [-3.285, 5.244, -12.101], [-1.515, 8.116, -11.877], [0.198, 4.532, -11.715], [-2.916, 2.806, -11.71], [-0.087, 1.834, -11.639], [2.354, 3.367, -11.588], [-5.773, 5.02, -11.49], [-4.0, 10.389, -10.408], [-5.823, 7.09, -9.919], [-3.938, 5.614, -9.791], [-1.977, 1.434, -9.751], [-1.931, 6.992, -9.758], [0.008, 5.613, -9.648], [-3.95, 9.704, -7.996], [-3.906, 4.175, -7.846], [-5.874, 8.284, -7.823], [-1.97, 8.367, -7.826], [-1.94, 2.793, -7.791], [0.026, 4.137, -7.782], [-3.906, 5.55, -5.879], [-7.852, 5.509, -5.959], [0.005, 5.556, -5.861], [-1.954, 6.95, -5.883], [-5.886, 6.898, -5.876], [1.972, 6.925, -5.865], [-1.96, 8.317, -3.921], [-5.881, 8.317, -3.921], [-1.96, 2.772, -3.921], [-3.921, 4.158, -3.921], [-3.921, 9.703, -3.921], [0.0, 4.158, -3.921], [-3.921, 5.545, -1.96], [0.0, 0.0, -1.96], [0.0, 5.545, -1.96], [-1.96, 6.931, -1.96], [-5.881, 6.931, -1.96], [1.96, 6.931, -1.96], [-1.96, 8.317, 0.0], [-5.881, 8.317, 0.0], [-1.96, 2.772, 0.0], [-3.921, 4.158, 0.0], [-3.921, 9.703, 0.0], [0.0, 4.158, 0.0], [-3.921, 5.545, 1.96], [-7.841, 5.545, 1.96], [0.0, 5.545, 1.96], [-1.96, 6.931, 1.96], [-5.881, 6.931, 1.96], [1.96, 6.931, 1.96], [-1.96, 8.317, 3.921], [1.96, 2.772, 3.921], [-1.96, 2.772, 3.921], [-3.921, 4.158, 3.921], [-3.921, 9.703, 3.921], [0.0, 4.158, 3.921], [-3.918, 5.538, 5.884], [-7.854, 5.547, 5.869], [0.0, 5.542, 5.908], [-1.957, 6.925, 5.872], [-5.887, 6.918, 5.865], [1.958, 6.95, 5.923], [-3.933, 9.678, 7.8], [-3.921, 4.153, 7.851], [1.936, 2.771, 7.806], [-1.958, 8.305, 7.829], [0.0, 4.173, 7.902], [-1.958, 2.773, 7.936], [-3.949, 5.609, 9.755], [-3.962, 11.061, 9.743], [-5.949, 6.931, 9.738], [-1.934, 6.919, 9.783], [0.033, 5.531, 9.907], [-1.939, 1.416, 9.936], [-3.995, 9.594, 11.628], [-1.986, 8.314, 11.712], [-5.974, 8.23, 11.758], [-4.085, 4.412, 11.827], [-0.008, 4.457, 12.115], [-1.696, 2.27, 12.245], [-5.09, 6.457, 13.318], [-2.148, 4.305, 13.382], [1.265, 6.051, 13.468], [3.632, 5.526, 13.48], [0.371, 2.259, 13.58], [-2.233, 6.886, 13.644], [-4.408, 4.12, 14.347], [-4.397, 8.461, 15.428], [-2.424, 2.645, 15.479], [-0.509, 5.481, 15.485], [-6.375, 5.597, 15.638], [2.555, 5.578, 15.693], [-3.409, 5.805, 15.666], [-1.581, 8.169, 15.694], [0.567, 2.797, 15.856], [-1.444, 4.143, 17.742], [-5.415, 7.047, 17.762], [0.499, 6.926, 17.788], [-3.422, 9.724, 17.825], [-4.368, 4.176, 17.718], [-2.458, 6.965, 17.861], [1.531, 4.261, 17.882], [-0.501, 1.396, 17.955], [-0.486, 5.587, 20.062], [-4.392, 8.363, 20.077], [-2.47, 2.827, 20.065], [-6.326, 5.556, 20.064], [-1.439, 8.357, 20.055], [2.46, 5.586, 20.101], [-3.43, 5.563, 20.036], [0.5, 2.824, 20.082], [1.459, 4.215, 22.292], [-2.42, 6.962, 22.273], [-0.486, 1.438, 22.304], [-4.387, 4.192, 22.302], [0.498, 6.986, 22.312], [-3.403, 9.738, 22.283], [-1.476, 4.201, 22.296], [-5.382, 6.942, 22.266]]}, "structure_relaxed_in_r2scan": {"lattice_angstrom": [[3.921, 5.545, 0.0], [-7.841, 5.545, 0.0], [1.04, -2.46, 40.452]], "species": ["Zr", "Zr", "Zr", "Zr", "Ru", "Ru", "Ru", "Ru", "Ge", "Ru", "Ru", "Zr", "Ru", "Zr", "Zr", "Zr", "Ge", "Si", "Ge", "Si", "Zr", "Si", "Ru", "Si", "Ge", "Si", "Ge", "Ge", "Si", "Ge", "Ge", "Si", "Si", "Si", "Ge", "Si", "Si", "Si", "Ge", "Ge", "Ge", "Si", "Si", "Si", "Ge", "Ge", "Ge", "Si", "Si", "Si", "Ge", "Ge", "Ge", "Si", "Si", "Si", "Ge", "Ge", "Ge", "Si", "Si", "Si", "Ge", "Ge", "Ge", "Si", "Si", "Si", "Ge", "Ge", "Ge", "Si", "Si", "Si", "Ge", "Ge", "Ge", "Ge", "Ge", "Si", "Si", "Ge", "Si", "Si", "Si", "Ge", "Ge", "Si", "Ge", "Ge", "Si", "Si", "Ge", "Ge", "Si", "Ge", "Ru", "Ge", "Si", "Ru", "Ge", "Si", "Zr", "Zr", "Zr", "Zr", "Ru", "Ru", "Ru", "Si", "Ru", "Ru", "Ru", "Ru", "Zr", "Zr", "Zr", "Zr", "Zr", "Zr", "Zr", "Zr", "Ru", "Ru", "Ru", "Ru", "Zr", "Zr", "Zr", "Zr", "Ru", "Ru", "Ru", "Ru"], "cartesian_positions_angstrom": [[2.379, 5.168, -16.123], [0.512, 2.519, -15.99], [-1.552, 8.067, -16.008], [-3.482, 5.261, -15.96], [-0.537, 5.268, -15.986], [-2.484, 2.438, -15.982], [-4.435, 8.04, -15.971], [-6.447, 5.306, -15.91], [-0.623, 0.935, -14.013], [1.556, 3.921, -13.863], [-4.486, 3.814, -13.876], [-1.517, 3.818, -13.758], [-2.459, 6.832, -13.773], [0.367, 6.612, -13.727], [-5.331, 6.712, -13.574], [-3.424, 9.476, -13.516], [-3.266, 5.178, -12.098], [-1.475, 8.124, -11.865], [0.187, 4.54, -11.723], [-2.894, 2.741, -11.663], [-0.08, 1.835, -11.641], [2.344, 3.394, -11.545], [-5.755, 5.024, -11.455], [-4.004, 10.421, -10.378], [-5.768, 7.096, -9.918], [-3.932, 5.598, -9.783], [-1.916, 1.436, -9.696], [-1.912, 6.973, -9.771], [0.058, 5.632, -9.644], [-3.952, 9.695, -7.989], [-3.917, 4.164, -7.834], [-5.886, 8.274, -7.813], [-1.976, 8.344, -7.829], [-1.934, 2.812, -7.753], [0.031, 4.153, -7.777], [-3.91, 5.548, -5.874], [-7.853, 5.515, -5.946], [0.008, 5.56, -5.854], [-1.956, 6.946, -5.88], [-5.886, 6.895, -5.866], [1.972, 6.928, -5.85], [-1.96, 8.317, -3.921], [-5.881, 8.317, -3.921], [-1.96, 2.772, -3.921], [-3.921, 4.158, -3.921], [-3.921, 9.703, -3.921], [0.0, 4.158, -3.921], [-3.921, 5.545, -1.96], [0.0, 0.0, -1.96], [0.0, 5.545, -1.96], [-1.96, 6.931, -1.96], [-5.881, 6.931, -1.96], [1.96, 6.931, -1.96], [-1.96, 8.317, 0.0], [-5.881, 8.317, 0.0], [-1.96, 2.772, 0.0], [-3.921, 4.158, 0.0], [-3.921, 9.703, 0.0], [0.0, 4.158, 0.0], [-3.921, 5.545, 1.96], [-7.841, 5.545, 1.96], [0.0, 5.545, 1.96], [-1.96, 6.931, 1.96], [-5.881, 6.931, 1.96], [1.96, 6.931, 1.96], [-1.96, 8.317, 3.921], [1.96, 2.772, 3.921], [-1.96, 2.772, 3.921], [-3.921, 4.158, 3.921], [-3.921, 9.703, 3.921], [0.0, 4.158, 3.921], [-3.918, 5.543, 5.878], [-7.848, 5.55, 5.865], [-0.001, 5.549, 5.907], [-1.959, 6.933, 5.871], [-5.884, 6.927, 5.863], [1.962, 6.953, 5.927], [-3.929, 9.7, 7.801], [-3.918, 4.154, 7.837], [1.944, 2.79, 7.793], [-1.958, 8.316, 7.82], [0.001, 4.182, 7.899], [-1.957, 2.783, 7.932], [-3.949, 5.598, 9.74], [-3.959, 11.102, 9.73], [-5.925, 6.946, 9.722], [-1.943, 6.921, 9.768], [0.037, 5.543, 9.909], [-1.947, 1.459, 9.973], [-3.986, 9.663, 11.631], [-2.012, 8.332, 11.686], [-5.913, 8.245, 11.72], [-4.15, 4.463, 11.856], [-0.07, 4.503, 12.133], [-1.676, 2.337, 12.286], [-5.146, 6.456, 13.285], [-2.212, 4.353, 13.408], [1.32, 6.024, 13.461], [3.667, 5.625, 13.459], [0.434, 2.379, 13.516], [-2.238, 6.932, 13.626], [-4.404, 4.126, 14.457], [-4.413, 8.402, 15.445], [-2.392, 2.575, 15.361], [-0.526, 5.452, 15.412], [-6.423, 5.586, 15.622], [2.562, 5.397, 15.711], [-3.41, 5.851, 15.667], [-1.558, 8.104, 15.701], [0.584, 2.831, 15.819], [-1.42, 4.106, 17.727], [-5.433, 7.051, 17.751], [0.483, 6.876, 17.789], [-3.406, 9.684, 17.826], [-4.348, 4.153, 17.613], [-2.44, 6.924, 17.857], [1.5, 4.237, 17.907], [-0.534, 1.362, 17.882], [-0.493, 5.568, 20.027], [-4.383, 8.349, 20.028], [-2.477, 2.803, 19.992], [-6.312, 5.521, 19.98], [-1.432, 8.343, 20.036], [2.463, 5.574, 20.077], [-3.423, 5.535, 20.017], [0.497, 2.772, 20.07], [1.459, 4.182, 22.239], [-2.426, 6.942, 22.228], [-0.472, 1.405, 22.244], [-4.382, 4.174, 22.27], [0.511, 6.963, 22.256], [-3.403, 9.735, 22.208], [-1.464, 4.174, 22.238], [-5.386, 6.912, 22.198]]}}], "notes_on_the_results": {"notes": ["in 2 of its 4 cells the two crystals have mixed, so the interface isn't abrupt: the barrier there is that of the mixed layer found, and not of the contact's own crystal and face, and the interface energy includes the heat of that reaction, as far as this thin cell and short search let it go", "the search could add or remove atoms at the chemical potentials given, as if from a reservoir, and the interface energy includes what that gained; had the two crystals been their only source, with pure elements left over, the same cells would give 0.94 J/m², or less if those elements reacted in turn"]}, "run_times": ["structure search with the learned potential PET-MAD, 4 runs (89 to 167 atoms): 690 to 1,004 s each on 16 vCPUs (AMD EPYC).", "r²SCAN relaxation in our DFT code, 4 runs (89 to 167 atoms): 91 to 261 s each on 16 vCPUs (AMD EPYC, Intel Xeon).", "r²SCAN single point in our DFT code (89 atoms): 405 s on 16 vCPUs (AMD EPYC).", "r²SCAN single point in our DFT code, 3 runs (125 to 167 atoms): 223 to 411 s each on 16 vCPUs (Intel Xeon)."]}